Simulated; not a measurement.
{"formula": "MgTi2O4", "space_group": "I4_1/a", "property": "core-level shift in X-ray photoemission", "of": {"line": "O 1s", "reference": "IrO₂, in space group 136"}, "method": {"name": "r²SCAN without a U or spin–orbit coupling, with a core electron lifted to the Fermi level on one atom in a supercell of 56 atoms, and the valence electrons relaxed (ΔSCF). Our own script subtracts the reference crystal's result", "program": "VASP 6.6.1", "known_error": "Our only tests on magnets were ten lines of Fe, Co, Ni, NiO, Co₃Sn₂S₂, CuBi₂O₄ and VN (to which r²SCAN gives moments), of which divalent Cu's lay 1.5 eV below the measured one, and the others from 0.7 below to 0.4 above, while in ionic oxides without moments most lines were about 1 eV too high."}, "notes": ["A positive shift is a higher binding energy than the reference's. The initial-state part is from the level's depth in the ground state, and the screening part is positive where the hole is screened less well than in the reference. Satellites, vibrations and surfaces are left out.", "The level's depth is from the crystal's own cell, and the screening part from two runs of the supercell with the same settings, with the hole and without. There the hole's atom is a species of its own, and the others may have softer PAW files.", "The reference was calculated at its measured structure.", "The remaining notes are on the crystal's structure and ground state.", "r²SCAN+U can choose the wrong magnetic order, or give one to a crystal that really has none.", "A U can give moments to a compound with one d electron that really has none, as it does the metal SrVO₃, and VO₂, whose ions really pair.", "With a U, an order of the d orbitals can distort a crystal far more than it really does."], "caution": "Some of these results are doubtful; see the notes after them.", "values": {"binding_energy_shift_eV": null, "counted_from": "the Fermi level", "reference_counted_from": "the Fermi level"}, "structure": {"origin_choice": 2, "cell": {"a": 6.038, "c": 8.625}, "sites": [["Mg", "4a", 0, 0.25, 0.125], ["Ti", "8d", 0, 0, 0.5], ["O", "16f", 0.0116, 0.0211, 0.7442]], "relaxed_in": "r²SCAN+U (U = 1.4 eV on Ti)", "starting_structure": "a calculated one from the Materials Project"}, "ground_state": {"method": "r²SCAN+U", "program": "our DFT code", "energy_above_hull_meV_per_atom": 0, "magnetic_order": "antiferromagnetic"}, "notes_on_the_results": {"notes": ["Without any hole, VASP's electrons ended with no gap, and so not in the crystal's own state. These numbers are that other state's, and aren't counted as this crystal's values.", "These are the figures that aren't counted. O: 530.78 eV, which is 0.78 higher than in IrO₂: −0.01 from the level's depth in the ground state, and +0.79 from the screening of the hole.", "The spins were started in the crystal's antiferromagnetic order, but without its U. The reference, IrO₂, is calculated with no moments allowed, so any shift includes what the moments themselves do. With the hole, the moments of other atoms changed markedly, which they may have no time to do in photoemission, so the energy may be too low.", "Its ground state has a gap, but any that it has in VASP's r²SCAN is too narrow to be told from none on this mesh, so it is treated as a metal.", "The remaining notes are on the crystal's structure and ground state.", "The crystal's relaxation began in space group Fd-3m with 14 atoms in the primitive cell, and didn't keep that symmetry."]}, "run_times": {"this_property": ["VASP, r²SCAN ground state with its core levels, 2 runs: 61 s (6 atoms, 1,408 k-points) and 14 min (28 atoms, 108 k-points, spin-polarised) on 16 vCPUs (AMD EPYC).", "VASP, r²SCAN ΔSCF core-level binding energy from a ground state and a core-hole run, 2 runs: 15 min (48 atoms, 75 k-points) and 52 min (56 atoms, 36 k-points, spin-polarised) on 16 vCPUs.", "Together these used 22 vCPU-hours.", "Its runs, timed or not, include those on its reference."]}}